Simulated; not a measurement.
{"formula": "RbLuMnSe3", "space_group": "Cmcm", "property": "effective masses", "method": {"name": "r²SCAN+rVV10 without spin–orbit coupling or phonons, as the bare bands' conductivity masses, averaged over each edge's carriers at 300 K", "program": "The DFT code and BoltzTraP2 26.3.1", "known_error": "We have no test on magnets, whose masses depend strongly on the functional."}, "notes": ["A carrier's mass is the harmonic mean over directions.", "The distance to the next band is the least at one k-point, among the states within 0.1 eV of the edge.", "The masses are averaged over magnetic domains.", "The moments are held in their order, which a real crystal may have lost at 300 K. Another order, even of nearly the same energy, can halve or double a heavy mass.", "The remaining notes are on the crystal's structure and ground state.", "Without a U, the gap in r²SCAN+rVV10 of a compound with moments on an open d shell can be several times too narrow.", "r²SCAN+rVV10 can choose the wrong magnetic order, or give one to a crystal that really has none."], "values": {"electron_mass_mₑ": 2.7, "electron_masses_by_direction_mₑ": {"along c": 1.6, "along a": 2.4, "along b": 20}, "electron_density_of_states_mass_mₑ": 6.2, "effective_density_of_conduction_states_at_300_K_per_cm3": 3.9e+20, "distance_to_the_next_conduction_band_of_its_spin_eV": 0.01, "hole_mass_mₑ": 2.5, "hole_masses_by_direction_mₑ": {"along b": 1.1, "along c": 4.5, "along a": 8.8}, "hole_density_of_states_mass_mₑ": 5.0, "effective_density_of_valence_states_at_300_K_per_cm3": 2.8e+20, "distance_to_the_next_valence_band_of_its_spin_eV": 0.0}, "structure": {"cell": {"a": 4.088, "b": 15.054, "c": 10.779}, "sites": [["Rb", "4c", 0, 0.2576, 0.25], ["Lu", "4a", 0, 0, 0], ["Mn", "4c", 0, 0.5396, 0.25], ["Se", "4c", 0, 0.9407, 0.25], ["Se", "8f", 0, 0.3765, 0.553]], "relaxed_in": "r²SCAN+rVV10", "starting_structure": "a calculated one, made by putting other elements into a structure from the Materials Project or the Crystallography Open Database and relaxing it with the learned potential PET-OMat"}, "ground_state": {"method": "r²SCAN+rVV10", "program": "dft", "energy_above_hull_meV_per_atom": 0, "magnetic_order": "antiferromagnetic"}, "notes_on_the_results": {"notes": ["The magnetic cell is twice as large as the crystal's primitive cell. That folds the bands, so the next band can be the same one, brought from another wavevector."]}, "run_times": {"this_property": ["r²SCAN+rVV10 single point with band energies, 9 runs (24 atoms, 60 k-points, spin-polarised): from 16 s (bands at 2 k-points) to 7.8 min (bands at 222 k-points) on 16 vCPUs, summing to 32 min.", "BoltzTraP2, band interpolation and Boltzmann transport (24 atoms, 24 bands, 727 irreducible k-points): 36 s on 4 vCPUs (AMD EPYC).", "Together these used 8.4 vCPU-hours."]}}